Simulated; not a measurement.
{"formula": "Tl3LaSm2Te6", "space_group": "C2/m", "property": "electric field gradients and quadrupole couplings", "method": {"name": "r²SCAN+rVV10", "program": "our DFT code", "known_error": "In our tests on 74 crystals, 83 quadrupole couplings of various elements lay typically 10% from the measured ones, and within 25% four times in five, though small ones can be far off."}, "notes": ["The gradients are for atoms at rest. Vzz is the tensor's principal value of largest size. A coupling is the size of eQVzz/h, for the isotope's tabulated quadrupole moment Q (Stone, IAEA, INDC(NDS)-0833, 2021). A site's number counts its element's sites in the structure's order.", "Spin–orbit coupling is left out, which can move the gradients at and beside Tl and Te. In our tests it moved some heavy elements' by next to nothing, and Bi's in Bi₂Se₃ by over half.", "We haven't compared a gradient at Tl1 and Tl2 with measurement, so the known error doesn't cover it.", "Any hyperfine field from the 4f moments of Sm is left out.", "The remaining notes are on the crystal's structure and ground state.", "Sm is calculated as trivalent, with its 4f electrons held in the core, so their moment and levels are left out. Its PAW file is pslibrary's, regenerated with an added f projector that was set by agreement with VASP.", "Sm's empty 4f level may really lie below the conduction band, and narrow the gap.", "Without spin–orbit coupling, a narrow gap in r²SCAN+rVV10 of a compound of Sb, Te, Hg or Tl can be too wide as well as too narrow.", "The ground state's values with spin–orbit coupling are our DFT code's without it, plus the changes that VASP finds in r²SCAN, since our DFT code can't add it with our PAW files that hold 4f electrons in the core."], "structure": {"cell": {"a": 7.844, "b": 13.584, "c": 8.479, "beta": 107.95}, "sites": [["Tl", "2a", 0, 0, 0], ["Tl", "4g", 0, 0.3354, 0], ["La", "2d", 0, 0.5, 0.5], ["Sm", "4h", 0, 0.167, 0.5], ["Te", "4i", 0.2328, 0, 0.7205], ["Te", "8j", 0.2446, 0.3297, 0.7228]], "relaxed_in": "r²SCAN+rVV10", "starting_structure": "a calculated one from the Alexandria database"}, "values": {"sites": {"Tl1": {"Vzz_1e21_V_per_m2": -3.84, "asymmetry": 0.35}, "Tl2": {"Vzz_1e21_V_per_m2": -2.71, "asymmetry": 0.62}, "La": {"Vzz_1e21_V_per_m2": 0.85, "asymmetry": 0.62, "Vzz_axis": "at 64° to its shortest bond (to Te)", "isotope": "139La", "quadrupole_coupling_size_MHz": 4.26, "highest_NQR_line_MHz": 0.875}, "Sm": {"Vzz_1e21_V_per_m2": null}, "Te1": {"Vzz_1e21_V_per_m2": 3.3, "asymmetry": 0.65}, "Te2": {"Vzz_1e21_V_per_m2": 3.4, "asymmetry": 0.58}}}, "ground_state": {"method": "r²SCAN+rVV10", "program": "our DFT code", "energy_above_hull_meV_per_atom": 1, "magnetic_order_without_4f_moments": "none"}, "notes_on_the_results": {"notes": ["In 10²¹ V/m², Vzz comes out as −0.47 (asymmetry 0.63) at Sm. That isn't given as a value, since the 4f electrons are frozen as a round shell, which leaves out their own gradient."]}, "run_times": {"this_property": ["Our DFT code, r²SCAN+rVV10 single point with electric field gradients (12 atoms, 100 k-points): 22 s on 16 vCPUs (Intel Xeon)."]}}